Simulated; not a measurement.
{"formula": "RhPt3Al2", "space_group": "Pmc2_1", "property": "electric field gradients and quadrupole couplings", "method": {"name": "r²SCAN", "program": "dft", "known_error": "These runs use's own PAW data, which differ from the ground state's."}, "notes": ["The gradients are for atoms at rest. Vzz is the tensor's principal value of largest size. A coupling is the size of eQVzz/h, for the isotope's tabulated quadrupole moment Q (Stone, IAEA, INDC(NDS)-0833, 2021). A site's number counts its element's sites in the structure's order.", "Spin–orbit coupling is left out, which can move the gradients at and beside Pt. In our tests it moved some heavy elements' by next to nothing, and Bi's in Bi₂Se₃ by over half."], "caution": "Some of these results are doubtful; see the notes after them.", "structure": {"cell": {"a": 4.073, "b": 7.835, "c": 5.381}, "sites": [["Rh", "2a", 0, 0.0341, 0], ["Pt", "2a", 0, 0.3163, 0.3729], ["Pt", "2b", 0.5, 0.1803, 0.7041], ["Pt", "2b", 0.5, 0.4635, 0.078], ["Al", "2a", 0, 0.3461, 0.8542], ["Al", "2b", 0.5, 0.143, 0.2268]], "relaxed_in": "r²SCAN", "starting_structure": "a guess, made by putting other elements into another crystal's structure, and relaxing or resizing it with learned potentials"}, "values": {"sites": {"Rh": {"Vzz_1e21_V_per_m2": -3.64, "asymmetry": 0.61}, "Pt1": {"Vzz_1e21_V_per_m2": 5.69, "asymmetry": 0.88, "Vzz_axis": "towards a neighbouring Al"}, "Pt2": {"Vzz_1e21_V_per_m2": 9.57, "asymmetry": 0.66, "Vzz_axis": "at 73° to its shortest bond (to Al)"}, "Pt3": {"Vzz_1e21_V_per_m2": -13.8, "asymmetry": 0.05, "Vzz_axis": "towards a neighbouring Pt"}, "Al1": {"Vzz_1e21_V_per_m2": 1.73, "asymmetry": 0.07, "isotope": "27Al", "quadrupole_coupling_size_MHz": 6.12, "highest_NQR_line_MHz": 1.83}, "Al2": {"Vzz_1e21_V_per_m2": 2.03, "asymmetry": 0.14, "isotope": "27Al", "quadrupole_coupling_size_MHz": 7.2, "highest_NQR_line_MHz": 2.15}}}, "ground_state": {"method": "r²SCAN", "program": "dft", "energy_above_hull_meV_per_atom": 10, "magnetic_order": "none"}, "notes_on_the_results": {"notes": ["By Löwdin's projections in the DFT code, Pt1's d orbitals hold 9.05 electrons, and dxy + dx²−y² − (dxz + dyz)/2 − dz² is −0.01, with z along the axis of Vzz; Pt2's d orbitals hold 9.04 electrons, and dxy + dx²−y² − (dxz + dyz)/2 − dz² is +0.01, with z along the axis of Vzz; Pt3's d orbitals hold 9.06 electrons, and dxy + dx²−y² − (dxz + dyz)/2 − dz² is +0.02, with z along the axis of Vzz. These counts move charge from anions to cations, so they compare only between sites with like neighbours, and to about 0.03 electron. A positive imbalance makes Vzz more positive, but uneven p orbitals, which aren't counted, often outweigh it.", "The gradient at Pt1, Pt2 and Pt3 is what is left of large parts that cancel.", "At Rh, Al1 and Al2, a coarser mesh of k-points may change the gradient by up to a quarter, or by 0.04 × 10²¹ V/m² where it is small.", "We haven't compared a gradient at Pt1, Pt2 and Pt3 with measurement, so the known error doesn't cover it.", "Where the asymmetry is near 1, Vzz's sign and axis say little."]}, "run_times": {"this_property": ["r²SCAN single point with electric field gradients (12 atoms, 1,056 k-points): 1.8 min on 4 vCPUs (Intel Xeon).", "r²SCAN single point with electric field gradients on a coarser k-mesh as a check (12 atoms, 504 k-points): 84 s on 4 vCPUs (Intel Xeon).", "r²SCAN single point (12 atoms, 504 k-points): 58 s on 4 vCPUs (AMD EPYC).", "Together these used 17 vCPU-minutes."]}}